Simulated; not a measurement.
{"compound": "Si3NH9", "formula": "H9NSi3", "g_per_mol": 107.3, "smiles": "[SiH3]N([SiH3])[SiH3]", "crystal": "The start is a measured structure (Barrow and Ebsworth, 1984, Journal of the Chemical Society. Dalton Transactions, Inorganic Chemistry (1972-) 1984 563; COD 4031379). As it's used here, it's in P-1 and is made of molecules, with 2 H9NSi3 in a primitive cell.", "method": "Plane-wave PAW DFT in VASP 6.6.1, at 520 eV, without spin–orbit coupling. rev-vdW-DF2 relaxed the crystal, with its cell and in its starting symmetry unless a mode at Γ proved clearly unstable, and the free molecule. r²SCAN-D4, r²SCAN+rVV10 and, in all but the dearest crystals, PBE0-D4 are single points on those structures. The compound is taken to stay this crystal and to evaporate whole: melting, other crystal forms, the loss of a ligand and decomposition weren't calculated, so a value doesn't show that it can be sublimed. Each molecule is in a cube that keeps it over 9 Å from its images, with a dipole correction. The crystal's k-mesh is 3×3×2 for its energies, in a primitive cell of 6.8×6.8×7.9 Å. PBE0's exact exchange is cut off at 7 Å in both phases. No larger or smaller molecule was tried in the vapour. Every method shares rev-vdW-DF2's harmonic vibrations. The crystal has no thermal expansion or disorder, which overstates the entropy of sublimation and the pressure. The gas is ideal, with one conformer and any mirror image. Above its melting point the real pressure is the liquid's, which is lower. The vibrations come from finite differences, of 0.015 Å in the gas and 0.015 Å in the crystal, in a cell of 104 atoms at one k-point, with Phonopy and no dipole–dipole correction. Imaginary modes count as real, and none as under 8 cm⁻¹. By our own approximation, each group that can turn has a weak further spring, so that its entropy tends to a free rotor's and doesn't grow without limit.", "known_errors": ["In a check against measurements, rev-vdW-DF2 met our marks for enthalpies and temperatures, but missed our mark for changes between like compounds. They're mostly halides, carbonyls, cyclopentadienyls and β-diketonates, with no amide or alkoxide. Some vibrations, single points and gases' shapes were redone after its first scores.", "On 69 measured crystals the enthalpy's mean error was 13% in rev-vdW-DF2, 13% in r²SCAN-D4, 19% in r²SCAN+rVV10 and 11% in PBE0-D4, with biases of +8%, +3%, +17% and +3%. Part of that is the measurements', as two of one compound differ by 13% on average, in the 39 that have several. In rev-vdW-DF2 the change between 92 like pairs was off by 14 kJ/mol (81% of its mean size), with the right sign in 40 of the 53 changes of 10 kJ/mol or more.", "On 29, the kelvins at which a measured pressure is reached were off by 8%, 12%, 8% and 12%, in that order of methods, and the pressures by a mean 1.0, 1.6, 1.0 and 1.7 powers of ten. For the 16 metal-organics, hypothetical packings included, log10 of the calculated pressure over the measured one averaged +1.2, +1.9, +0.1 and +2.4, and 9 M(acac)3's entropies of sublimation were 12 to 20% too high, which r²SCAN+rVV10's high enthalpies offset.", "Hypothetical packings were off by 24% in 25 enthalpies and 15% in 6 temperatures, in rev-vdW-DF2. The worst temperature, ZrBr4's, was off by -44%.", "A second DFT program, our DFT code, repeated 44 early crystals' static energies on the same structures. It differed by a mean 1.5% in r²SCAN+rVV10, but was always lower in rev-vdW-DF2: by 4 to 7% for compounds with carbon, and by up to 18% for halides.", "In small crystals, 680 eV (six tested) or finer grids (five) moved the static energies by 0.6% at most. Another 3 Å on the least vacuum and the mesh's least repeat (eleven) moved them by up to 0.3%, or 2% in SbI3. A larger cell for the vibrations moved six crystals' entropies by up to 1.6%, and their lowest optical modes by up to 7%, but in 39 whose first cell had forces of over 0.04 eV/Å it moved the entropy by up to 6%, and in 17 of those a low mode by 10 to 58%. ", "For a random 30 early molecules of over 35 atoms, a longer search of the gas's shapes, from another seed, gained at most 0.6 kJ/mol (0.3% of the static energy). "], "spin": {"net_unpaired_electrons": "0", "about": "No other spin of the crystal's own molecule was calculated."}, "sublimation": [{"change": "Si3NH9, crystal → Si3NH9, gas", "static_energy_kJ_per_mol": {"rev-vdW-DF2": 59.5, "r²SCAN-D4": 52.4, "r²SCAN+rVV10": 55.8, "PBE0-D4": 61.4, "range": "9.0 kJ/mol, 16% of their mean size"}, "enthalpy_at_298_K_kJ_per_mol": {"rev-vdW-DF2": 54.2, "r²SCAN-D4": 47.0, "r²SCAN+rVV10": 50.4, "PBE0-D4": 56.1, "range": "9.1 kJ/mol, 18% of their mean size"}, "entropy_at_298_K_and_1_bar_J_per_mol_K": 188, "zero_point_change_kJ_per_mol": -4.5}], "vapour_pressure_over_the_crystal": {"°C": [-100, -50, 0, 25], "K_at_which_it_is_133_Pa_(1_Torr)": {"rev-vdW-DF2": 223, "r²SCAN-D4": 195, "r²SCAN+rVV10": 208, "PBE0-D4": 231, "range": "36 K, 17% of their mean size"}}, "parts_of_the_first_static_energy_kJ_per_mol": {"parting_the_rigid_molecules_in_rev-vdW-DF2": 59.8, "their_relaxing_in_the_gas_in_rev-vdW-DF2": -0.2, "the_D4_term_of_r²SCAN-D4": 32.9, "the_D4_term_of_PBE0-D4": 64.3}, "in_rev-vdW-DF2": {"mean_bonds_Å": {"measured": {"Si–N": 1.729}, "relaxed_crystal": {"Si–N": 1.747}, "gas": {"Si–N": 1.745}}, "crystal": {"density_g_per_cm3": 1.154, "short_contacts_between_molecules_Å": {"Si···Si": 3.97, "Si···H": 2.99, "H···H": 2.62}, "lowest_optical_modes_at_Γ_cm-1": "40 55 72 81 83 93 106 119 130 158 158 188", "space_group": "P-1", "hall_symbol": "-P 1", "cell_Å_and_degrees": [6.772, 6.834, 7.879, 95.288, 98.45, 119.263], "fractional_sites": "Si 0.4107 0.1966 0.7136; Si 0.7866 0.6972 0.7973; Si 0.2831 0.5644 0.7335; N 0.4933 0.4851 0.7476; H 0.2613 0.0753 0.5350; H 0.6273 0.1846 0.7348; H 0.2766 0.0792 0.8443; H 0.9030 0.6734 0.6558; H 0.7984 0.9224 0.8125; H 0.9130 0.6854 0.9647; H 0.3034 0.7071 0.5964; H 0.0507 0.3502 0.6869; H 0.3087 0.7015 0.9031"}, "gas": {"Si3NH9": {"search": "The learned potential OrbMol-v2 relaxed 16 shaken starts, with any groups turned, and no other isomer tried. DFT relaxed the shape that it has in the crystal's start, and the potential's lowest. They ended within 0.3 kJ/mol.", "dipole_D": 0.0, "symmetry_within_0.3_Å": {"symmetry_number": 3}, "lowest_modes_cm-1": "79 79 90 163 168 168 475 633 671 671 675 675", "structure_Å": "Si 1.702 -0.044 -0.384; Si -0.619 -0.941 1.334; Si -1.083 0.985 -0.950; N 0.000 0.000 0.000; H 2.319 1.311 -0.275; H 2.352 -0.965 0.597; H 1.933 -0.554 -1.769; H 0.014 -0.535 2.624; H -2.090 -0.693 1.404; H -0.372 -2.399 1.130; H -1.754 2.021 -0.109; H -0.262 1.657 -2.001; H -2.140 0.156 -1.603"}}}, "run_times": ["r²SCAN single point on a molecule, to choose its spin, in VASP (13 atoms): 47 s on 16 vCPUs (AMD EPYC).", "rev-vdW-DF2 relaxation of a crystal and its cell in VASP (26 atoms): 103 s on 16 vCPUs (AMD EPYC).", "rev-vdW-DF2 force constants of a crystal by finite differences in VASP (104 atoms): 1,639 s on 16 vCPUs (AMD EPYC).", "phonons and free energies from the force constants, in Phonopy (26 atoms): 3 s on 4 vCPUs (AMD EPYC).", "single points on a crystal, up to r²SCAN+rVV10, in VASP (26 atoms): 82 s on 16 vCPUs (AMD EPYC).", "single points on a crystal, up to PBE0, in VASP (26 atoms): 356 s on 16 vCPUs (AMD EPYC).", "rev-vdW-DF2 single point on a molecule in its crystal's shape, in VASP (13 atoms): 51 s on 16 vCPUs (AMD EPYC).", "a search of a molecule's shapes, with the learned potential OrbMol-v2 (13 atoms): 18 s on 8 vCPUs (AMD EPYC).", "rev-vdW-DF2 relaxation of a molecule in VASP, 2 runs (13 atoms): 93 to 150 s each on 16 vCPUs (AMD EPYC).", "rev-vdW-DF2 force constants of a molecule by finite differences in VASP (13 atoms): 913 s on 16 vCPUs (AMD EPYC).", "single points on a molecule, up to r²SCAN+rVV10, in VASP (13 atoms): 128 s on 16 vCPUs (AMD EPYC).", "single points on a molecule, up to PBE0, in VASP (13 atoms): 69 s on 16 vCPUs (AMD EPYC)."]}